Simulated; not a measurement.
{"title": "First ligand exchange, on Si₀.₅Ge₀.₅(100), with OH on each dimer's Si and H on its Ge, on alternate sides of the row: SiH₃(NiPr₂) binds at O–H and loses NiPr₂ as HNiPr₂", "sort": "first ligand exchange", "process": "Steps of this sort occur in a precursor's half-cycle of atomic layer deposition. These molecules and this surface are one of many combinations that were calculated for comparison, and need not be a working process.", "equation": "O–H* + SiH₃(NiPr₂) → O–SiH₃* + HNiPr₂", "notation": "A star marks what is bound to the surface. NiPr₂ is diisopropylamido.", "surface": "Si₀.₅Ge₀.₅(100), with OH on each dimer's Si and H on its Ge, on alternate sides of the row", "molecules": ["SiH₃(NiPr₂), (diisopropylamino)silane (DIPAS)", "HNiPr₂, diisopropylamine"], "series": [{"series": "on several surfaces: SiH₃(NiPr₂) binds at X–H and loses NiPr₂ as HNiPr₂", "what_changes": "the surface", "here": "Si₀.₅Ge₀.₅(100), with OH on each dimer's Si and H on its Ge, on alternate sides of the row"}], "method": {"slab": "The slab was cut from the bulk crystal, with 7 atomic layers and an H-capped back. The lowest 2 layers and their H are held. The best arrangements from annealing with the learned potential PET-MAD-S were at most 0.01 eV lower in DFT. The cell has r²SCAN+rVV10's own lattice constants. The alloy is one random arrangement, with each layer half Ge and every dimer Si–Ge, whereas Ge gathers at a real face. For this record DFT relaxed all but the 32 held atoms of the slab's 84 (Ge₂₈Si₂₈H₂₄O₄), in a periodic cell of 11.07 by 11.07 Å at 90° (1.22 nm²) that is 30 Å high.", "dft": "Plane-wave PAW DFT in our DFT code, with a cutoff of 540 eV (around which the plane waves fade out), a 2×2 mesh of k-points shifted from Γ by 0.5 and 0.5 of a step, Gaussian smearing of 0.01 eV and a dipole correction. Each gas is one molecule in a box, at the same cutoff. Structures were converged on r²SCAN+rVV10's own forces, to 0.03 eV/Å unless a doubt says otherwise, by our optimiser, in which a learned potential only chooses the next point. Each energy is then a single point with a search for lower electronic states, magnetic ones included. The values in HSE06-D3(BJ), rev-vdW-DF2, RPBE and ωB97M-V are such single points on r²SCAN+rVV10's structures, and not those methods' own minima or saddles. RPBE has no dispersion term, so can put a state that dispersion binds, as it does a large adsorbed molecule, far too high.", "search": "Paths were searched with the potential PET-MAD (PET-MAD-S 1.6, learned from r²SCAN without spin), with D3(BJ) added. From 1 choice of reacting atoms it relaxed 255 poses with the bonds half made, tried to climb from 33 of them to saddles, and drove the bonds from 20 other starts, and found 35 paths, repeats included. A second learned potential made 149 further searches for saddles and relaxed 200 poses of the adsorbed gas. 8 of the lowest paths were then tried in DFT. The record gives one that runs downhill from the gas if there is one, and otherwise the lowest, preferring those without side reactions. Each saddle has a negative curvature in DFT, and was followed down on both sides. A lower path, or another reaction altogether, may exist. Any barrier between the gas and the path's start wasn't searched for in DFT.", "clusters": "A value “on a cluster” is the slab's in ωB97M-V, plus the named method's less ωB97M-V's on C6H21NOSi2, which is cut from each structure around the reacting atoms, with H on its 3 cut bonds. A gas is its own cluster. Those runs are our DFT code's, all-electron and scalar-relativistic, with the functionals in x2c-TZVPPall with added diffuse functions, and with no counterpoise correction. CCSD(T) is on restricted Hartree–Fock orbitals, with a frozen core and frozen natural orbitals, in x2c-TZVPPall, and MP2 adds the step to x2c-QZVPPall with diffuse functions, without extrapolating. Whatever the cluster leaves out, such as most of a molecule's binding by dispersion, stays the hybrid's. As a test of the cut, the change from r²SCAN+rVV10 to ωB97M-V in the barrier differs by 0.03 eV between cluster and slab, or 7% of that value.", "zero_point_terms": "They are harmonic, from the vibrations of 12 atoms at and around the reacting bonds, with all the others held. Each is for r²SCAN+rVV10's own states, and needn't suit a method whose value is between others. None is given for a value whose free molecule isn't wholly among those atoms.", "warnings": "The optimiser's points go through the program's interface for dynamics, which can warn of a trajectory's energy whenever the search jumps to an unrelated structure. A real change of electronic state at a given structure shows against its single point, and is then listed as a doubt."}, "known_errors": ["This sort of step missed our check against measurements. Against 4 measured apparent activation energies, of silanes with silica's OH and of water with Al–CH₃, with zero-point terms added, r²SCAN+rVV10 was off by 0.27 eV on average (31% of their mean size), and too low in 2. On the same structures the error was 0.26 eV (30%) in HSE06-D3(BJ), 0.28 eV (33%) in rev-vdW-DF2, 0.48 eV (56%) in RPBE. Of 5 differences over 0.3 eV between those cases, r²SCAN+rVV10 had the right sign in 3, and was off by 0.45 eV (55%) on average. One reference was measured in supercritical CO₂, and one is our slope through two measured rates. No barrier of a metal precursor, or on a nitride, was checked. As a rough test of energies, one molecule's ligand exchanges in r²SCAN+rVV10 released this share of a whole cycle's measured heat, which includes the film's condensation: 72% for Al₂O₃.", "In 97 random steps of this kind, searched with one potential, a second search with twice the tries found a path more than 0.1 eV lower, or one with no barrier, in 16, where barriers averaged 0.9 eV. Three slower ones hadn't ended, and neither search can find a mechanism that wasn't among its routes.", "On our structures, mostly of non-metals, VASP's single points repeated 133 of r²SCAN+rVV10's barriers to 0.008 eV on average (1% of their mean size), and 159 reaction energies to 0.012 eV (1%). A finer k-mesh moved such values by under 0.01 eV on average (under 1%), and by 0.17 eV at most.", "Energies are electronic ones, extrapolated to no smearing, with no zero-point, thermal or entropy terms and no spin–orbit coupling. They hold for this slab and coverage, and the slab's size wasn't varied for this case."], "reacting_bonds": {"site_and_mechanism": "at an OH bonded to one Si, with that group's own hydrogen", "bonds_to_form": ["H80–N92", "Si85–O79"], "bonds_to_break": ["O79–H80"], "bonds_free_to_break_or_stay": ["Si85–N92"]}, "outcome": "One saddle was found on the path.", "values": [{"quantity": "barrier", "definition": "The energy of the saddle less that of the adsorbed complex. The path itself starts 0.11 eV above the latter, and no barrier between those two was calculated.", "eV": {"r²SCAN+rVV10": 0.4, "CCSD(T) on a cluster": 0.47, "HSE06-D3(BJ)": 0.4, "rev-vdW-DF2": 0.35, "RPBE": 0.3, "ωB97M-V": 0.45}, "agreement": "The slab's 4 methods with dispersion span 0.10 eV, or 25% of r²SCAN+rVV10's value.", "zero_point_term_to_add_eV": {"r²SCAN+rVV10": 0.02}}, {"quantity": "saddle's energy from the gas", "definition": "The energy of the saddle less that of the reactants apart. It's negative where the saddle lies below the gas's level.", "eV": {"r²SCAN+rVV10": -0.33, "CCSD(T) on a cluster": -0.28, "HSE06-D3(BJ)": -0.37, "rev-vdW-DF2": -0.33, "RPBE": 0.68, "ωB97M-V": -0.31}, "agreement": "The slab's 4 methods with dispersion agree on the sign, and span 0.06 eV, or 18% of r²SCAN+rVV10's value. RPBE, without dispersion, has the opposite sign to r²SCAN+rVV10."}, {"quantity": "reverse barrier", "definition": "The energy of the saddle less that of the path's end.", "eV": {"r²SCAN+rVV10": 0.86, "CCSD(T) on a cluster": 0.99, "HSE06-D3(BJ)": 0.9, "rev-vdW-DF2": 0.77, "RPBE": 1.0, "ωB97M-V": 0.97}, "agreement": "The slab's 4 methods with dispersion span 0.20 eV, or 23% of r²SCAN+rVV10's value.", "zero_point_term_to_add_eV": {"r²SCAN+rVV10": -0.04}}, {"quantity": "largest rise", "definition": "Each method's own largest rise from one state to a later one, between the reactants and the products, among the states that it calculated. In r²SCAN+rVV10 it's from the adsorbed complex to the saddle.", "eV": {"r²SCAN+rVV10": 0.4, "CCSD(T) on a cluster": 0.47, "HSE06-D3(BJ)": 0.4, "rev-vdW-DF2": 0.35, "RPBE": 0.68, "ωB97M-V": 0.45}, "agreement": "The slab's 4 methods with dispersion span 0.10 eV, or 25% of r²SCAN+rVV10's value.", "zero_point_term_to_add_eV": {"r²SCAN+rVV10": 0.02}}, {"quantity": "adsorption energy", "definition": "The energy of the adsorbed complex less that of the reactants apart. It's negative where the gas binds, before it reacts. Only places near the reacting sites were searched.", "eV": {"r²SCAN+rVV10": -0.73, "CCSD(T) on a cluster": -0.75, "HSE06-D3(BJ)": -0.77, "rev-vdW-DF2": -0.68, "RPBE": 0.38, "ωB97M-V": -0.75}, "agreement": "The slab's 4 methods with dispersion agree on the sign, and span 0.09 eV, or 12% of r²SCAN+rVV10's value. RPBE, without dispersion, has the opposite sign to r²SCAN+rVV10."}, {"quantity": "reaction energy", "definition": "The energy of the products apart less that of the reactants apart. It's negative where the step releases energy. The surface after was relaxed from this path's end, and may not be in its lowest form.", "eV": {"r²SCAN+rVV10": -0.84, "CCSD(T) on a cluster": -0.9, "HSE06-D3(BJ)": -0.89, "rev-vdW-DF2": -0.8, "RPBE": -0.7, "ωB97M-V": -0.86}, "agreement": "The slab's 4 methods with dispersion agree on the sign, and span 0.09 eV, or 11% of r²SCAN+rVV10's value. RPBE, without dispersion, has the same sign as r²SCAN+rVV10."}, {"quantity": "reaction energy before anything leaves", "definition": "The energy of the path's end less that of the reactants apart.", "eV": {"r²SCAN+rVV10": -1.19, "CCSD(T) on a cluster": -1.28, "HSE06-D3(BJ)": -1.27, "rev-vdW-DF2": -1.1, "RPBE": -0.32, "ωB97M-V": -1.27}, "agreement": "The slab's 4 methods with dispersion agree on the sign, and span 0.17 eV, or 14% of r²SCAN+rVV10's value. RPBE, without dispersion, has the same sign as r²SCAN+rVV10."}, {"quantity": "desorption energy of what leaves", "definition": "The energy of the products apart less that of the path's end. It includes the surface's relaxation afterwards, and no barrier to it was searched for.", "eV": {"r²SCAN+rVV10": 0.34, "CCSD(T) on a cluster": 0.38, "HSE06-D3(BJ)": 0.38, "rev-vdW-DF2": 0.3, "RPBE": -0.38, "ωB97M-V": 0.41}, "agreement": "The slab's 4 methods with dispersion agree on the sign, and span 0.11 eV, or 32% of r²SCAN+rVV10's value. RPBE, without dispersion, has the opposite sign to r²SCAN+rVV10."}], "rate_constants": {"about": "log₁₀ of rates in s⁻¹ over one saddle at one site, by harmonic transition-state theory. Each takes its method's energies, and r²SCAN+rVV10's quantum vibrations of the atoms that the zero-point terms cover, with those under 50 cm⁻¹ raised to that. The spread is that of the methods with dispersion. It isn't the whole error, since tunnelling, other paths, anharmonic motion and the other atoms' entropy are left out. None is given where a barrier is too low for the theory, or from a molecule that the method binds by under 3kT. They haven't been checked against measurements, and aren't rates of growth or etching.", "tables": [{"of": "From the adsorbed complex over the saddle. The molecule can desorb instead, so this doesn't rank gases by how readily they react.", "rates": [{"celsius": 100, "log10_per_second": {"r²SCAN+rVV10": 6.5, "CCSD(T) on a cluster": 5.6, "HSE06-D3(BJ)": 6.5, "rev-vdW-DF2": 7.1, "RPBE": null, "ωB97M-V": 5.8}, "spread_in_decades": 1.5}, {"celsius": 200, "log10_per_second": {"r²SCAN+rVV10": 7.7, "CCSD(T) on a cluster": 7.0, "HSE06-D3(BJ)": 7.7, "rev-vdW-DF2": 8.1, "RPBE": null, "ωB97M-V": 7.1}, "spread_in_decades": 1.1}, {"celsius": 300, "log10_per_second": {"r²SCAN+rVV10": 8.4, "CCSD(T) on a cluster": 7.8, "HSE06-D3(BJ)": 8.4, "rev-vdW-DF2": 8.8, "RPBE": null, "ωB97M-V": 8.0}, "spread_in_decades": 1.0}, {"celsius": 400, "log10_per_second": {"r²SCAN+rVV10": 9.0, "CCSD(T) on a cluster": 8.5, "HSE06-D3(BJ)": 9.0, "rev-vdW-DF2": 9.3, "RPBE": null, "ωB97M-V": 8.6}, "spread_in_decades": 0.8}]}, {"of": "Backwards from the path's end over the saddle. The molecule can desorb instead, so this doesn't rank gases by how readily they react.", "rates": [{"celsius": 100, "log10_per_second": {"r²SCAN+rVV10": 1.1, "CCSD(T) on a cluster": -0.7, "HSE06-D3(BJ)": 0.5, "rev-vdW-DF2": 2.2, "RPBE": null, "ωB97M-V": -0.4}, "spread_in_decades": 2.9}, {"celsius": 200, "log10_per_second": {"r²SCAN+rVV10": 3.4, "CCSD(T) on a cluster": 2.0, "HSE06-D3(BJ)": 3.0, "rev-vdW-DF2": 4.3, "RPBE": null, "ωB97M-V": 2.3}, "spread_in_decades": 2.3}, {"celsius": 300, "log10_per_second": {"r²SCAN+rVV10": 5.0, "CCSD(T) on a cluster": 3.8, "HSE06-D3(BJ)": 4.6, "rev-vdW-DF2": 5.7, "RPBE": null, "ωB97M-V": 4.0}, "spread_in_decades": 1.9}, {"celsius": 400, "log10_per_second": {"r²SCAN+rVV10": 6.0, "CCSD(T) on a cluster": 5.0, "HSE06-D3(BJ)": 5.7, "rev-vdW-DF2": 6.7, "RPBE": null, "ωB97M-V": 5.2}, "spread_in_decades": 1.7}]}]}, "notes": ["A separate search over sites and conformers found no product of this equation alone that lies more than 0.05 eV below this path's."], "states": {"about": "All of these are r²SCAN+rVV10's, unless a key names another method. An atom's number is its place in the cell, and a bonded neighbour is any atom within about 1.3 times the sum of the covalent radii, which at a saddle can be a mere contact. Energies count from the surface before the step, with any arriving gas far away. An imaginary wavenumber is from DFT's curvature along a direction that the optimiser's model gave, so its size is a lower limit. Stiff vibrations are the harmonic ones above 1300 cm⁻¹, of the atoms around the reacting bonds alone. Bader's charges are left out where their basins were doubtful, and on a slab with covalent bonds between like atoms, where their signs can mislead. Löwdin's are on another scale, and are too positive by the electrons that their orbitals miss, as their mean shows. A slab's gap and edges are those of the whole thin slab at its k-points, surface states and underside included, so they aren't the material's own. Those points omit Γ, so they can overstate even the slab's gap, and serve only to compare states. Where a molecule has no bound empty level, its LUMO is a state of its box. The dipole is the whole cell's, and is positive where its positive end is on top.", "in_order": [{"state": "the surface before the step", "is": "a minimum", "lengths_Å": {"O79–H80": 0.96}, "stiff_vibrations_per_cm": [3836], "bonded_neighbours_Å": {"O79": "H80 0.96, Si53 1.66", "H80": "O79 0.96"}, "loewdin_charges_e": {"O79": -0.74, "H80": 0.43, "mean of all atoms": 0.04}, "gap_eV": {"r²SCAN+rVV10": 1.48, "HSE06-D3(BJ)": 1.89}, "band_edges_from_the_vacuum_eV": {"r²SCAN+rVV10": {"highest_filled": -4.72, "lowest_empty": -3.24}, "HSE06-D3(BJ)": {"highest_filled": -4.98, "lowest_empty": -3.09}}, "dipole_e_Å": 0.23}, {"state": "the arriving gas", "is": "a molecule of SiC₆H₁₇N", "lengths_Å": {"Si85–N92": 1.72}, "stiff_vibrations_per_cm": [1375, 1408, 2146, 2210, 2216, 3000, 3030], "bonded_neighbours_Å": {"Si85": "H87 1.48, H88 1.48, H86 1.49, N92 1.72", "N92": "C90 1.47, C93 1.47, Si85 1.72"}, "loewdin_charges_e": {"Si85": 0.83, "N92": -0.51, "mean of all atoms": 0.03}, "homo_lumo_gap_eV": {"r²SCAN+rVV10": 4.97, "HSE06-D3(BJ)": 5.33}}, {"state": "the adsorbed complex", "is": "a minimum off the path, the lowest that was found with the gas whole, which may lie at another site", "energy_eV": -0.73, "lengths_Å": {"Si85–N92": 1.75, "N92–H80": 1.75, "Si85–H80": 2.73}, "stiff_vibrations_per_cm": [1342, 1395, 2180, 2244, 2248, 2940, 2967, 3026], "bonded_neighbours_Å": {"H80": "O79 1.00", "Si85": "H87 1.48, H88 1.48, H86 1.49, N92 1.75", "N92": "C90 1.49, C93 1.50, Si85 1.75"}, "loewdin_charges_e": {"H80": 0.37, "Si85": 0.81, "N92": -0.49, "mean of all atoms": 0.03}, "gap_eV": {"r²SCAN+rVV10": 1.48, "HSE06-D3(BJ)": 1.89}, "dipole_e_Å": 0.33}, {"state": "the path's start", "is": "a minimum", "energy_eV": -0.62, "lengths_Å": {"H80–N92": 1.91, "Si85–O79": 3.05, "O79–H80": 0.98, "Si85–N92": 1.74}}, {"state": "the saddle", "is": "a saddle", "energy_eV": -0.33, "lengths_Å": {"H80–N92": 1.09, "Si85–O79": 2.48, "O79–H80": 1.49, "Si85–N92": 1.85}, "angles_deg": {"O79–H80–N92": 143, "Si85–N92–H80": 90, "H80–O79–Si85": 60, "N92–Si85–O79": 67}, "imaginary_wavenumber_per_cm": 105, "bonded_neighbours_Å": {"O79": "Si53 1.59", "H80": "N92 1.09", "Si85": "H87 1.47, H88 1.47, H86 1.50, N92 1.85", "N92": "H80 1.09, C93 1.51, C90 1.51, Si85 1.85"}, "loewdin_charges_e": {"O79": -0.86, "H80": 0.34, "Si85": 0.79, "N92": -0.35, "mean of all atoms": 0.03}, "gap_eV": {"r²SCAN+rVV10": 1.44, "HSE06-D3(BJ)": 1.85}, "dipole_e_Å": 1.01}, {"state": "the path's end", "is": "a minimum", "energy_eV": -1.19, "lengths_Å": {"H80–N92": 1.02, "Si85–O79": 1.65, "O79–H80": 2.42, "Si85–N92": 2.65}, "bonded_neighbours_Å": {"O79": "Si53 1.64, Si85 1.65", "H80": "N92 1.02", "Si85": "H86 1.48, H87 1.48, H88 1.51, O79 1.65", "N92": "H80 1.02, C93 1.48, C90 1.48"}, "loewdin_charges_e": {"O79": -0.8, "H80": 0.29, "Si85": 0.95, "N92": -0.39, "mean of all atoms": 0.03}, "gap_eV": {"r²SCAN+rVV10": 1.48, "HSE06-D3(BJ)": 1.89}, "dipole_e_Å": 0.4}, {"state": "the surface after the step", "is": "a minimum", "lengths_Å": {"Si85–O79": 1.64}, "stiff_vibrations_per_cm": [2188, 2226, 2234], "bonded_neighbours_Å": {"O79": "Si85 1.64, Si53 1.65", "Si85": "H87 1.48, H86 1.48, H88 1.49, O79 1.64"}, "loewdin_charges_e": {"O79": -0.8, "Si85": 0.98, "mean of all atoms": 0.04}, "gap_eV": {"r²SCAN+rVV10": 1.49, "HSE06-D3(BJ)": 1.9}, "band_edges_from_the_vacuum_eV": {"r²SCAN+rVV10": {"highest_filled": -4.85, "lowest_empty": -3.36}, "HSE06-D3(BJ)": {"highest_filled": -5.1, "lowest_empty": -3.2}}, "dipole_e_Å": 0.14}, {"state": "the leaving gas", "is": "a molecule of C₆H₁₅N", "lengths_Å": {"H80–N92": 1.02}, "stiff_vibrations_per_cm": [1307, 1339, 1346, 1493, 2899, 3012, 3471], "bonded_neighbours_Å": {"H80": "N92 1.02", "N92": "H80 1.02, C93 1.46, C90 1.46"}, "loewdin_charges_e": {"H80": 0.28, "N92": -0.43, "mean of all atoms": 0.03}, "homo_lumo_gap_eV": {"r²SCAN+rVV10": 5.02, "HSE06-D3(BJ)": 5.45}}]}, "structures": {"about": "Positions in Å of the reacting groups and the atoms that hold them, with the vacuum along +z. The slab is periodic in its plane, so two bonded atoms may be printed a cell apart. The minima and saddles are r²SCAN+rVV10's.", "the path's start": "Si53 10.56 6.09 15.18; O79 11.15 5.87 16.69; H80 10.74 5.39 17.44; Si85 11.97 3.32 18.14; H86 12.27 1.99 18.76; H87 13.23 4.09 18.10; H88 11.44 3.04 16.78; C89 8.35 4.75 18.85; C90 9.41 3.67 19.01; C91 9.14 2.79 20.23; N92 10.77 4.26 18.98; C93 11.16 5.07 20.16; C94 12.10 4.34 21.11; C95 11.75 6.41 19.73; H96 8.35 5.45 19.70; H97 8.50 5.33 17.94; H98 7.35 4.31 18.79; H99 9.35 3.03 18.12; H100 9.16 3.37 21.15; H101 9.89 2.00 20.31; H102 8.16 2.33 20.15; H103 10.23 5.28 20.70; H104 13.07 4.17 20.64; H105 11.69 3.37 21.41; H106 12.27 4.93 22.01; H107 11.04 6.99 19.14; H108 12.02 7.00 20.61; H109 12.64 6.27 19.13", "the saddle": "Si53 10.55 6.05 15.25; O79 10.93 5.67 16.74; H80 10.50 5.17 18.08; Si85 12.03 3.69 17.76; H86 12.47 2.52 18.58; H87 13.19 4.59 17.62; H88 11.36 3.13 16.58; C89 8.30 4.45 19.17; C90 9.55 3.59 19.07; C91 9.70 2.62 20.23; N92 10.76 4.46 18.86; C93 11.23 5.24 20.06; C94 12.38 4.57 20.79; C95 11.59 6.66 19.63; H96 8.31 5.07 20.07; H97 8.20 5.10 18.30; H98 7.42 3.82 19.21; H99 9.47 3.00 18.15; H100 9.75 3.15 21.19; H101 10.59 2.00 20.13; H102 8.83 1.97 20.26; H103 10.37 5.29 20.73; H104 13.29 4.57 20.18; H105 12.16 3.53 21.06; H106 12.60 5.12 21.70; H107 10.75 7.16 19.16; H108 11.90 7.23 20.51; H109 12.41 6.65 18.92", "the path's end": "Si53 10.56 6.06 15.14; O79 10.97 5.67 16.68; H80 9.89 6.19 18.78; Si85 12.33 5.42 17.58; H86 12.41 4.07 18.18; H87 12.68 6.54 18.49; H88 13.44 5.43 16.56; C89 7.99 4.51 19.29; C90 9.47 4.24 19.04; C91 9.94 3.01 19.81; N92 10.32 5.42 19.30; C93 10.45 5.85 20.71; C94 11.77 5.35 21.31; C95 10.37 7.36 20.78; H96 7.79 4.73 20.34; H97 7.63 5.34 18.68; H98 7.38 3.64 19.02; H99 9.60 4.03 17.97; H100 9.79 3.12 20.88; H101 11.00 2.81 19.62; H102 9.38 2.14 19.48; H103 9.63 5.43 21.30; H104 12.61 5.82 20.80; H105 11.87 4.27 21.22; H106 11.82 5.61 22.37; H107 9.40 7.72 20.43; H108 10.52 7.72 21.80; H109 11.15 7.81 20.15"}, "run_times": ["search for the step's paths with the learned potential PET-MAD and D3(BJ) (109 atoms): 3,576 s on 16 vCPUs (AMD EPYC).", "first guesses at the step's saddles with the learned potential PET-MAD and D3(BJ) (109 atoms): 241 s on 16 vCPUs (Intel Xeon).", "searches for saddles and their ends with a learned potential, and not DFT, 3 runs (109 atoms): 28 to 156 s each on one shared H100.", "turning groups about their bonds, with no energies: 3 s on 4 vCPUs (AMD EPYC).", "relaxations with a learned potential, and not DFT, 2 runs (87 to 109 atoms): 8 to 39 s each on one shared H100.", "checks of the proposed structures with the learned potential PET-MAD and D3(BJ), 2 runs (109 atoms): 103 to 141 s each on 8 vCPUs (Intel Xeon).", "r²SCAN+rVV10 relaxation in our DFT code, with the learned potential PET-MAD choosing the steps, 10 runs (84 to 109 atoms): 70 to 254 s each on 16 vCPUs (AMD EPYC, Intel Xeon).", "r²SCAN+rVV10 single point in our DFT code, with a search for lower electronic states, 13 runs (84 to 109 atoms): 104 to 474 s each on 16 vCPUs (AMD EPYC, AMD EPYC 9755, Intel Xeon).", "r²SCAN+rVV10 relaxation of a molecule in our DFT code, with the learned potential PET-MAD choosing the steps, 3 runs (22 to 25 atoms): 28 to 45 s each on 8 vCPUs (AMD EPYC).", "r²SCAN+rVV10 single point of a molecule in our DFT code, with a search for lower electronic states, 3 runs (22 to 25 atoms): 30 to 52 s each on 8 vCPUs (AMD EPYC).", "r²SCAN+rVV10 search for saddles and their ends in our DFT code, with the learned potential PET-MAD choosing the steps (109 atoms): 3,531 s on 16 vCPUs (Intel Xeon).", "search for the lowest product with the learned potential PET-MAD and D3(BJ) (109 atoms): 220 s on 16 vCPUs (Intel Xeon).", "rev-vdW-DF2 single point of a molecule in our DFT code, with a search for lower electronic states, 2 runs (22 to 25 atoms): 30 to 94 s each on 8 vCPUs (AMD EPYC, Intel Xeon).", "RPBE single point of a molecule in our DFT code, with a search for lower electronic states, 2 runs (22 to 25 atoms): 18 to 52 s each on 8 vCPUs (AMD EPYC, Intel Xeon).", "HSE06-D3(BJ) single point of a molecule in our DFT code, with a search for lower electronic states (25 atoms): 13 s on one H200.", "ωB97M-V single point of a molecule in our DFT code, with a search for lower electronic states (25 atoms): 18 s on one H200.", "HSE06-D3(BJ) single point of a molecule in our DFT code, with a search for lower electronic states (22 atoms): 154 s on 8 vCPUs (Intel Xeon).", "ωB97M-V single point of a molecule in our DFT code, with a search for lower electronic states (22 atoms): 136 s on 8 vCPUs (AMD EPYC 9755).", "rev-vdW-DF2 single point in our DFT code, with a search for lower electronic states (84 atoms): 53 s on 16 vCPUs (AMD EPYC).", "RPBE single point in our DFT code, with a search for lower electronic states (84 atoms): 192 s on 16 vCPUs (Intel Xeon).", "HSE06-D3(BJ) single point in our DFT code, with a search for lower electronic states (84 atoms): 449 s on 16 vCPUs (AMD EPYC).", "ωB97M-V single point in our DFT code, with a search for lower electronic states (84 atoms): 3,604 s on 16 vCPUs (Intel Xeon).", "rev-vdW-DF2 single points on 4 structures in our DFT code, with a search for lower electronic states (109 atoms): 371 s on 16 vCPUs (AMD EPYC).", "RPBE single points on 4 structures in our DFT code, with a search for lower electronic states (109 atoms): 284 s on 16 vCPUs (AMD EPYC).", "HSE06-D3(BJ) single points on 4 structures in our DFT code, with a search for lower electronic states (109 atoms): 4,343 s on 16 vCPUs (AMD EPYC 9755).", "ωB97M-V single points on 4 structures in our DFT code, with a search for lower electronic states (109 atoms): 230 s on one H100.", "r²SCAN+rVV10 force constants by finite differences in our DFT code, 5 runs (84 to 109 atoms): 786 to 2,488 s each on 16 vCPUs (AMD EPYC, AMD EPYC 9755, Intel Xeon).", "r²SCAN+rVV10 force constants by finite differences in our DFT code, 2 runs (22 to 25 atoms): 403 to 635 s each on 8 vCPUs (AMD EPYC, Intel Xeon).", "single points of a molecule or a capped cluster in HSE06-D3(BJ), ωB97M-V, r²SCAN+rVV10, in a triple-zeta basis, in our DFT code, 7 runs (6 to 31 atoms): 3 to 34 s each on 8 vCPUs (AMD EPYC, AMD EPYC 9755).", "CCSD(T) of a molecule or a capped cluster in a triple-zeta basis, with MP2 in a quadruple-zeta one, in our DFT code, 2 runs (6 to 9 atoms): 5 to 16 s each on 8 vCPUs (AMD EPYC 9755).", "CCSD(T) of a molecule or a capped cluster in a triple-zeta basis, with MP2 in a quadruple-zeta one, in our DFT code, 2 runs (22 to 25 atoms): 139 to 207 s each on 16 vCPUs (AMD EPYC, Intel Xeon).", "CCSD(T) of a molecule or a capped cluster in a triple-zeta basis, with MP2 in a quadruple-zeta one, in our DFT code, 3 runs (31 atoms): 158 to 331 s each on 32 vCPUs (AMD EPYC, Intel Xeon)."]}